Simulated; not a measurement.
{"formula": "Cu2GaAlTe4", "space_group": "I-4", "property": "point defect", "of": {"defect": "N on Te's site"}, "method": {"name": "HSE06 supercell at one k-point, with the atoms held where r²SCAN+rVV10 left them after a search in PBEsol, and corrected for its size", "program": "VASP 6.6.1, with our DFT code for the band gap and the permittivities, and pydefect 0.10.1 for the correction", "known_error": "Only two deep acceptors' levels were checked, which were 0.06 and 0.13 eV deeper than measured."}, "notes": ["Charges from +1 to −1 were calculated, in a supercell of 48 atoms whose images lie 11.2 Å apart. There, at one mean-value k-point, away from Γ, VASP relaxed six defect structures with PBEsol, and then, with r²SCAN+rVV10, the best at each charge that the defect held. A relaxation stops, often at its first step in the second functional, once it is predicted to gain under 4 meV more in the first or 8 meV in the second, and that gain is counted. One that runs out of steps may have up to 50 meV left. The size correction (after Kumagai and Oba) uses a static permittivity of 11.4 to 12.0 by axis.", "Only the nearest neighbours are listed, so longer bonds may be left out.", "A shallow level's depth isn't the hybrid's own, since the model takes its mass and permittivity from the study in r²SCAN.", "The remaining notes are on the crystal's structure and ground state.", "r²SCAN+rVV10 puts Cu's and Ag's filled d levels too high, so such a compound's gap is typically 0.6 to 1.1 eV too narrow, and can close.", "With spin–orbit coupling a gap in r²SCAN+rVV10 is usually too narrow, so it needn't be nearer the real one than the gap without."], "caution": "Some of these results are doubtful; see the notes after them.", "structure": {"cell": {"a": 6.009, "c": 11.95}, "sites": [["Cu", "2a", 0, 0, 0], ["Cu", "2c", 0, 0.5, 0.25], ["Ga", "2b", 0, 0, 0.5], ["Al", "2d", 0, 0.5, 0.75], ["Te", "8g", 0.2395, 0.2497, 0.1253]], "relaxed_in": "r²SCAN+rVV10", "starting_structure": "a calculated one from the Open Quantum Materials Database"}, "values": {"host_band_gap_eV": 1.59, "stable_charges": [0, -1], "transition_levels": [{"charges": "0/-1", "above_valence_band_eV": 0.04, "below_conduction_band_eV": 1.55, "kind": "shallow acceptor"}]}, "ground_state": {"method": "r²SCAN+rVV10", "program": "our DFT code", "energy_above_hull_meV_per_atom": 1, "magnetic_order": "none"}, "notes_on_the_results": {"notes": ["VASP then ran HSE06 on two of the defect's structures and on the perfect cell, with the atoms held. Those are the states that were stable in r²SCAN or might become so, and the hybrid hasn't tested any other charge. The valence-band top is the perfect cell's highest level, moved by r²SCAN's step from its k-point to the true top, and the gap of 1.6 eV is HSE06's by our DFT code. These values leave out spin–orbit coupling, which narrows the ground state's gap by 0.16 eV.", "As the Fermi level rises through the gap, the defect's charge goes from 0 to −1. (0/−1) is shallow: no deeper state of its hole was found, and a hydrogen-like model with a calculated band mass of 0.38 free-electron masses binds it by roughly 0.038 eV. No positive state was found to be stable in the gap.", "Counting from the valence-band top, the study from r²SCAN+rVV10's energies, in the same gap, has (0/−1) shallow, about 0.038 eV from the valence-band top by a hydrogen-like model.", "At a charge of −1, it has 1 Al at 1.85 Å, 1 Ga at 1.94 Å and 2 Cu at 1.98 Å, where Te had 2 Cu at 2.56 Å, 1 Al at 2.63 Å and 1 Ga at 2.64 Å, and lies 0.3 Å off the site, and 2 Cu atoms have moved 0.8 Å towards the defect's site.", "In HSE06 some of the charge is in a band at a charge of 0, so that state is left out.", "These further numbers aren't settled. A state at a charge of 0 isn't counted, since some of the charge is in a band. If it is counted, then by HSE06's own states, at 0 and −1, (0/−1) lies 0.01 eV inside the valence band. The energy of so spread a hole depends on the cell. At its one k-point, the perfect crystal's highest filled level lies 0.17 eV below the valence-band top, and the hole gains up to 0.10 eV by exchange with itself."]}, "run_times": {"this_property": ["Our DFT code, r²SCAN single point, 2 runs (8 atoms): 13 s (4×4×4 k-mesh) and 22 s (200 k-points) on 4 vCPUs.", "Our DFT code, r²SCAN single point with band energies, 3 runs (8 atoms): from 12 s (5×5×5 k-mesh, bands at 4 k-points) to 27 s (4×4×4 k-mesh, bands at 62 k-points) on 4 vCPUs (AMD EPYC), summing to 55 s.", "Our DFT code, HSE06 single point with band energies (8 atoms, 75 k-points, bands at 4 k-points): 96 s on 16 vCPUs (AMD EPYC).", "Our DFT code, r²SCAN DFPT Γ-point phonons, permittivity and Born charges with their ground state (8 atoms, 5×5×5 k-mesh, 8×8×8 k-mesh for the density and further k-points of its own for the field's response): 89 s on 16 vCPUs (AMD EPYC).", "pydefect, finite-size charge corrections, 6 runs: 2 to 3 s each on 4 vCPUs, summing to 14 s.", "Its runs, timed or not, include those on the perfect crystal, and the semilocal search for the defect's structures."]}}